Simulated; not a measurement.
{"formula": "Ba7Ag2Au2", "space_group": "Imm2", "property": "Bader charges", "method": {"name": "r²SCAN, with Bader's analysis of the density", "program": "our DFT code", "known_error": "In our tests on over 100 crystals, our DFT code's and VASP's mean charges of an element differed by 0.01 e in the median, and by about 0.3 e at most, in perchlorates, where our DFT code's match a calculation with all the electrons."}, "notes": ["Sites are numbered by element in the order of the structure's list, and are given only where an element's atoms differ by 0.05 e or more.", "A Bader charge is not an oxidation state: in a salt it's usually smaller, and in an alloy it also counts how the atoms share the space.", "Our own script averages the atoms' charges, and gives any maximum of the density on a bond between two like atoms of a non-metal or metalloid to those atoms.", "The values leave out spin–orbit coupling."], "caution": "Some of these results are doubtful; see the notes after them.", "values": {"mean_charges_e": null}, "structure": {"cell": {"a": 4.525, "b": 18.337, "c": 11.184}, "sites": [["Ba", "2a", 0, 0, 0], ["Ba", "4d", 0, 0.1138, 0.3808], ["Ba", "4d", 0, 0.3043, 0.5811], ["Ba", "4d", 0, 0.3719, 0.2321], ["Ag", "2a", 0, 0, 0.6384], ["Ag", "2b", 0, 0.5, 0.7231], ["Au", "4d", 0, 0.2433, 0.8711]], "relaxed_in": "r²SCAN", "starting_structure": "a calculated one from the Alexandria database"}, "ground_state": {"method": "r²SCAN", "program": "our DFT code", "energy_above_hull_meV_per_atom": 42, "magnetic_order": "antiferromagnetic", "kind_of_order_is_decided_in_this_method": false}, "notes_on_the_results": {"notes": ["A run for this analysis departs from the ground state's: a moment differs by 0.17 μB. So one of the two isn't converged, or they are in different states. For that reason its figures, which follow, don't count as the crystal's values.", "Bader charges, in e, as each element's mean: Ba +0.91, Ag −1.41 and Au −1.77.", "Where an element's atoms differ, their charges by site are: Ba1 +0.74, Ba2 +1.04, Ba3 +0.84, Ba4 +0.93, Ag1 −1.36 and Ag2 −1.47.", "The atoms' regions have mean volumes, in Å³, of: Ba 38.3, Ag 48.6 and Au 49.3.", "The remaining notes are on the crystal's structure and ground state.", "The magnetic order is undecided, since the lowest states are too close to rank with confidence. Only some starts reach its moments, and DFT often gives such a metal moments that the real one lacks, so this one's may not be real."]}, "run_times": {"this_property": ["Our DFT code, r²SCAN single point with Bader charges (22 atoms, 108 k-points, spin-polarised): 23 min on 16 vCPUs (AMD EPYC).", "Our DFT code, r²SCAN single point with Bader charges (22 atoms, 108 k-points, spin-polarised): 23 min on 32 vCPUs (AMD EPYC).", "Together these used 19 vCPU-hours."]}}